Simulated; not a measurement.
{"formula": "PuBr2Cl5", "space_group": "C2/m", "property": "relaxed structure and formation energy", "method": {"name": "r²SCAN+rVV10", "program": "dft", "known_error": "On compounds of Pa to Cm in our tests, with or without rVV10, it missed over 50 measured formation enthalpies by 0.07 to 0.08 eV per atom and 147 volumes by 2.2% on average."}, "notes": ["A learned potential took the relaxation's first steps, and DFT finished it. No distortion of lower symmetry was looked for, except any that an order of spins or orbitals brings, so the crystal may be unstable against one.", "The values with spin–orbit coupling rest on a further run, with no atom moved and the spins started along c. All the others leave it out. With Pa to Cm we haven't tested the coupling's effect on the formation energy against measurement, and it can differ much between functionals and between programs.", "The hull is built from a list of measured and predicted phases of these elements, in the same method. Most of those were relaxed by a learned potential and then loosely by DFT, which in a few left the potential's cell as it was.", "In our tests the cohesive energies of Th to Cm missed by up to 1 eV per atom.", "The density takes Pu's mass number as 244.", "A label such as Cl1 counts that element's sites, in the structure's order.", "The formation energy is relative to distorted δ-Pu (not its usual form, antiferromagnetic in r²SCAN+rVV10, unlike the real metal), solid Br₂ and Cl₂ molecules.", "Our list of phases has no other structure of this formula, so none was compared.", "A partly filled 5f shell has several states in r²SCAN, and a calculation can end in one that is up to 0.1 eV per atom above the lowest, with another gap and another ranking of the magnetic orders. An order of the 5f electrons can distort a crystal far more here than it really does: in our tests it strained a cubic one by 3.5%.", "The moments on plutonium are the spins alone, without the orbital moment, which opposes the spin and is usually as large or larger. The real moments on plutonium, and their order, may be quite different, or they may vanish.", "Plutonium has no stable isotope, so this crystal is radioactive.", "Its gap is called direct or indirect in the zone of the magnetic cell, which is twice as large as the crystal's primitive cell and folds its bands. r²SCAN puts the filled 5f levels of plutonium too high and the empty ones too low, so the real gap may be much wider than r²SCAN's, as it was by 1.5 to 2 eV in our tests of three dioxides.", "r²SCAN+rVV10 can choose the wrong magnetic order, or give one to a crystal that really has none."], "caution": "Some of these results are doubtful; see the notes after them.", "values": {"formation_energy_eV_per_atom": -1.222, "energy_above_hull_meV_per_atom": 157, "cohesive_energy_eV_per_atom": 2.88, "band_gap_eV": 0.32, "gap_is_direct": false, "least_direct_gap_eV": 0.34, "density_g_per_cm3": 3.65, "volume_Å3_per_atom": 33.06, "magnetic_order": "antiferromagnetic", "kind_of_order_is_decided_in_this_method": true, "net_moment_μB_per_formula_unit": 0.0, "formation_energy_with_spin_orbit_eV_per_atom": -1.257, "band_gap_with_spin_orbit_eV": 0.27, "dimensions_of_bonding": 1, "is_polar": false, "nearest_neighbours_Å": {"Br–Br": 2.32, "Pu–Cl": 2.46}, "neighbours": {"Pu": "6 Cl (4 at 2.46 and 2 at 2.65 Å) [PuCl₆ octahedron]", "Br": "1 Br at 2.32 Å", "Cl1": "2 Pu at 2.65 Å (180° apart)", "Cl2": "1 Pu at 2.46 Å"}, "lowest_mixture_of_other_formulas": [{"formula": "PuCl4", "space_group": "C2/c", "share_of_atoms": 0.625, "formation_energy_eV_per_atom": -2.151, "structure_is_by_analogy": true}, {"formula": "Br2Cl", "space_group": "P-1", "share_of_atoms": 0.375, "formation_energy_eV_per_atom": -0.093, "structure_is_from": "our own calculations"}], "energy_above_that_mixture_meV_per_atom": 157}, "structure": {"cell": {"a": 11.388, "b": 9.698, "c": 5.302, "beta": 115.39}, "sites": [["Pu", "2a", 0, 0, 0], ["Br", "4i", 0.4683, 0, 0.6808], ["Cl", "2c", 0, 0, 0.5], ["Cl", "8j", 0.1687, 0.1791, 0.1645]], "relaxed_in": "r²SCAN+rVV10", "before_relaxation": {"source": "a calculated one from the Alexandria database", "space_group": "I4/mmm", "cell": {"a": 11.183, "c": 5.262}, "sites": [["Pu", "2a", 0, 0, 0], ["Br", "4d", 0, 0.5, 0.25], ["Cl", "2b", 0, 0, 0.5], ["Cl", "8h", 0.1562, 0.1562, 0]]}}, "notes_on_the_results": {"notes": ["The crystal's relaxation began in space group I4/mmm with 8 atoms in the primitive cell, and didn't keep that symmetry.", "Through its 6 Cl, Pu shares corners with 2 Pu (Pu–Cl–Pu 180°). That count leaves out Br.", "The strongest bonds, judged by their lengths, form chains and separate Br₂ groups, and the shortest contact between those is Br–Br at 3.14 Å. That joins two of one kind of part, and not parts of different kinds.", "Against the structure on which the magnetic orders were first compared, the lowest one's relaxation strains the crystal by up to 4.7% and shifts atoms by up to 0.37 Å.", "Spin–orbit coupling changes the gap by at most a third, and on average narrows the direct gaps by under a third of the least one, so the bands are taken not to be inverted by it."]}, "run_times": {"relaxation_and_ground_state": ["The learned potential PET-OMat, first guess at the structure, which DFT may not use (8 atoms): 10 s on 4 vCPUs (Intel Xeon).", "r²SCAN+rVV10 single point, 12 runs (spin-polarised): from 11 s (8 atoms, 45 k-points, light settings) to 2.0 min (16 atoms, 48 k-points, light settings) on 4 vCPUs, summing to 11 min.", "r²SCAN+rVV10 single point, 7 runs (48 k-points, spin-polarised, light settings): from 32 s (16 atoms) to 2.4 min (32 atoms) on 16 vCPUs, summing to 6.6 min.", "r²SCAN+rVV10 relaxation, 7 runs (spin-polarised): from 29 s (8 atoms, 160 k-points, 2 steps) to 13 min (16 atoms, 180 k-points, 17 steps) on 16 vCPUs, summing to 25 min.", "r²SCAN+rVV10 single point with band energies, 3 runs (16 atoms, spin-polarised): from 72 s (32 k-points, bands at 12 k-points) to 8.3 min (180 k-points, bands at 107 k-points) on 16 vCPUs (Intel Xeon), summing to 14 min.", "r²SCAN+rVV10+SOC single point with band energies, 2 runs (16 atoms, 32 k-points): 9.9 min (bands at 12 k-points) and 18 min (with a search for the band edges over many further k-points) on 16 vCPUs (Intel Xeon).", "Together these used 20 vCPU-hours."]}}